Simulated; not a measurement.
{"formula": "LiInAlBr5", "space_group": "C2/c", "property": "Bader charges", "method": {"name": "r²SCAN+rVV10, with Bader's analysis of the density", "program": "our DFT code", "known_error": "In our tests on over 100 crystals, our DFT code's and VASP's mean charges of an element differed by 0.01 e in the median, and by about 0.3 e at most, in perchlorates, where our DFT code's match a calculation with all the electrons."}, "notes": ["A Bader charge is not an oxidation state: in a salt it's usually smaller, and in an alloy it also counts how the atoms share the space.", "Our own script averages the atoms' charges, and gives any maximum of the density on a bond between two like atoms of a non-metal or metalloid to those atoms.", "The remaining notes are on the crystal's structure and ground state.", "The gap of a halide in r²SCAN+rVV10 is typically 25 to 35% too narrow, by our tests."], "values": {"mean_charges_e": {"Li": 0.91, "In": 0.76, "Al": 2.36, "Br": -0.81}, "mean_basin_volumes_Å3": {"Li": 4.1, "In": 31.4, "Al": 5.4, "Br": 40.6}}, "structure": {"cell": {"a": 9.402, "b": 12.125, "c": 9.18, "beta": 111.19}, "sites": [["Li", "4a", 0, 0, 0], ["In", "4e", 0, 0.3148, 0.25], ["Al", "4e", 0, 0.6727, 0.25], ["Br", "4e", 0, 0.0714, 0.25], ["Br", "8f", 0.1235, 0.2157, 0.6267], ["Br", "8f", 0.1742, 0.4299, 0.945]], "relaxed_in": "r²SCAN+rVV10", "starting_structure": "a calculated one from the Alexandria database"}, "ground_state": {"method": "r²SCAN+rVV10", "program": "our DFT code", "energy_above_hull_meV_per_atom": 33, "magnetic_order": "none"}, "run_times": {"this_property": ["Our DFT code, r²SCAN+rVV10 single point with Bader charges (16 atoms, 84 k-points): 18 s on 16 vCPUs (Intel Xeon)."]}}